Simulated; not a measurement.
{"title": "Selective deposition: binding and first reactions of MoF₆ [molybdenum hexafluoride] on hydroxylated wurtzite ZnO(0001), with 5.6 bridging OH per nm²", "notation": "A star marks what is bound to the surface.", "series": [{"series": "Selective deposition: MoF₆ [molybdenum hexafluoride] on each surface", "what_changes": "the surface"}, {"series": "Selective deposition: each precursor on hydroxylated wurtzite ZnO(0001), with 5.6 bridging OH per nm²", "what_changes": "the precursor"}], "method": {"slab": "The slab was cut from the bulk crystal, with 4 bilayers, of which the lowest 2 are held. It has one OH for every two top Zn, at places that were sought with the learned potential PET-MAD and ranked in r²SCAN+rVV10. Its back has H on half of the O, which fills its bands. For this record DFT relaxed all but the 54 held atoms of the slab's 114 (Zn₄₈H₁₂O₅₄), in a periodic cell of 11.17 by 11.17 Å at 120° (1.08 nm²) that is 30 Å high.", "dft": "Plane-wave PAW DFT, with a cutoff of 570 eV (around which the plane waves fade out), the Γ point alone, Gaussian smearing of 0.01 eV and a dipole correction. Each gas is one molecule in a box, at the same cutoff. Structures were converged on r²SCAN+rVV10's own forces, to 0.03 eV/Å unless a doubt says otherwise, by our optimiser, in which a learned potential only chooses the next point. Each energy is then a single point with a search for lower electronic states, magnetic ones included. The values in HSE06-D3(BJ), optB88-vdW, rev-vdW-DF2 and ωB97M-V are such single points on r²SCAN+rVV10's structures, and not those methods' own minima or saddles. ωB97M-V was run only where r²SCAN+rVV10 gives the slab a gap of over 1.2 eV in all the states concerned.", "search_for_poses": "Poses of the whole molecule were proposed by the learned potential PET-MAD-S 1.6.0 and another learned potential, from 240 starts and by brief heating. DFT relaxed 7 of the lowest. The bound state is the lowest that stayed whole, of those and of the reactions' own starts, and a lower one may exist.", "search_for_reactions": "The sorts of reaction were chosen by rule, from the molecule's groups and the face's sites. Each was searched with the potential PET-MAD (PET-MAD-S 1.6, learned from r²SCAN without spin), with D3(BJ) added, from many docked starts at a few sites of each kind and from the lowest poses, by climbing from half-made bonds and by driving them. A second search with a learned potential proposed further paths. DFT followed the likeliest paths of the likeliest sorts, going by their tops and by how firmly their products are held. A product is its own path's, and a lower one may lie at another site. A saddle has a negative curvature in DFT, and was followed down on both sides. No barrier was searched for between the gas, the bound state and a path's own start, unless its outcome or doubts say so. A lower path, or another reaction altogether, may exist.", "warnings": "The optimiser's points go through the program's interface for dynamics, which can warn of a trajectory's energy whenever the search jumps to an unrelated structure. A real change of electronic state at a given structure shows against its single point, and is then listed as a doubt.", "states": "All of these are r²SCAN+rVV10's, unless a key names another method. An atom's number is its place in the cell, and a bonded neighbour is any atom within about 1.3 times the sum of the covalent radii, which at a saddle can be a mere contact. Energies count from the surface before the step, with any arriving gas far away. An imaginary wavenumber is from DFT's curvature along a direction that the optimiser's model gave, so its size is a lower limit. A slab's gap and edges are those of the whole thin slab at its k-points, surface states and underside included, so they aren't the material's own. Where a molecule has no bound empty level, its LUMO is a state of its box. The dipole is the whole cell's, and is positive where its positive end is on top. Lists of vibrations hold the other atoms still, and so can give a smaller imaginary one. Positions are those of the molecule and the atoms that hold it, with the vacuum along +z."}, "known_errors": ["This method's transition states missed our check against measurements: r²SCAN+rVV10 put 18 of 19, mostly of small molecules on silicon and metals, lower against the gas than experiments do, and was off by 0.38 eV on average (76% of their mean size, or 3.7 decades in a rate at 250 °C), and rev-vdW-DF2 by 0.30 eV (59%). A second check judged r²SCAN+rVV10's mean errors by pass marks that we fixed beforehand. Its measurements are mostly of small molecules, and its desorptions mostly of weakly bound ones, near 200 K. The 55 free-energy barriers to desorption from metals were 22% off, mostly too high, which passes, but is no better than guessing one value for all (rev-vdW-DF2 was 30% off, mostly too low, and misses). Without Au and Ag r²SCAN+rVV10's error is 32%, which would miss. The 31 on bare oxides and graphite were 18% off, which passes (rev-vdW-DF2 was 29% off, and misses). The 20 prefactors of desorption were 1.5 decades off, mostly too high, which only just passes, but is no better than guessing one value for all. The 16 free-energy barriers to a first reaction on metals were 26% off, mostly too low, which misses (rev-vdW-DF2 was 26% off, mostly too low, and misses). The 14 free-energy barriers to a layer's decomposition on metals were 51% off, mostly too high, which misses, and is no better than guessing one value for all (rev-vdW-DF2 was 50% off, and misses). The worst was four times too high, in a perfect layer that left its fragments no free site, and 3 more layers gave no value. The 10 chances that a precursor reacts at a collision were 4.2 decades off, too high in 8, which misses, and is no better than guessing one value for all (rev-vdW-DF2 was 4.0 decades off, too high in 8, and misses). About half of those references are our estimates from the dose that saturates a face, whereas the calculation is for its best site. The 12 chances that H₂ or CH₄ reacts at a collision with a metal were 1.6 decades off, too high in 12, which passes (rev-vdW-DF2 was 1.0 decades off, too high in 10, and passes). The 43 full layers' densities were 27% off, which misses. On metals the outcome was right for 42 of 43 molecules that react on heating, and 18 of 27 that leave whole, which misses. Another 5 of its slowest cases hadn't ended. No rate was checked for a precursor of Mo, Ru or Hf, on a native oxide, or for any precursor on a layer.", "In r²SCAN+rVV10, 39 bound states moved by 0.02 eV on average (1% of the binding), and by 0.2 eV at most. The tops of 34 fastest reactions moved by 0.11 eV (11% of the barrier): four were lower by 0.1 to 0.5 eV, and three were higher, the worst by 0.8 and 1.2 eV. Once a slower reaction's top fell by 0.5 eV, which made it the fastest. Both searches share their potentials and their rules for sites, so they can miss the same path.", "Outside the rates, energies are electronic ones, extrapolated to no smearing, with no zero-point, thermal or entropy terms and no spin–orbit coupling. They hold for this slab and coverage, and the slab's size wasn't varied for this case.", "The face is one ideal slab, without steps, defects or impurities other than any that its description names, and it carries one such molecule in each cell.", "These are calculated steps on ideal slabs, and no forecast of whether or where a film grows, even where the methods agree. A rule that we built on such steps called 22 of 50 published cases of selective deposition rightly (44%), where always saying “no selectivity” gets 25."], "doubts": ["The slab is undoped, so the field of the crystal's spontaneous polarisation isn't screened by carriers.", "Some of these results are doubtful; see the notes after them."], "binding": {"value": {"quantity": "adsorption energy, which is negative where it binds. With its sign turned it's the barrier to desorption, if none lies in the way of adsorption", "eV": {"r²SCAN+rVV10": -3.33, "HSE06-D3(BJ)": -3.44, "optB88-vdW": -3.0, "rev-vdW-DF2": -2.82, "ωB97M-V": -3.38}, "agreement": "The slab's 5 methods with dispersion agree on the sign, and span 0.62 eV, or 19% of r²SCAN+rVV10's value."}, "relaxed_poses_above_the_lowest_in_r²SCAN+rVV10_eV": "0.00, 0.00, 0.05, 0.18, 0.18, 0.41, 0.54. These are the relaxations' own energies, before any search for a lower magnetic state.", "held_by": "1 bond between its Mo and the face's O, 2 bonds between its F and the face's Zn and 1 hydrogen bond between its F and the face's H", "shortest_distances_Å": {"its Mo to the face's O": 1.74, "its F to the face's Zn": 2.04, "its F to the face's H": 1.67}, "its_most_stretched_bond": "Mo–F, by 17%", "states": {"the surface alone": {"bonded_neighbours_Å": {"Zn95": "O88 1.98, O81 2.05, O83 2.05, O103 2.20, O107 2.21", "O103": "H109 0.96, Zn97 2.09, Zn92 2.20, Zn95 2.20"}, "bader_charges_e": {"Zn95": 1.34, "O103": -1.25}, "gap_eV": {"r²SCAN+rVV10": 1.57, "HSE06-D3(BJ)": 2.86}, "band_edges_from_the_vacuum_eV": {"r²SCAN+rVV10": {"highest_filled": -4.23, "lowest_empty": -2.67}, "HSE06-D3(BJ)": {"highest_filled": -4.99, "lowest_empty": -2.13}}, "dipole_e_Å": 0.35}, "the free molecule": {"bonded_neighbours_Å": {"Mo115": "F120 1.83, F121 1.83, F117 1.83, F119 1.83, F118 1.83, F116 1.83", "F118": "Mo115 1.83"}, "bader_charges_e": {"Mo115": 3.25, "F118": -0.54}, "homo_lumo_gap_eV": {"r²SCAN+rVV10": 4.87, "HSE06-D3(BJ)": 6.23}}, "the bound molecule": {"bonded_neighbours_Å": {"Zn95": "O88 2.02, O81 2.04, O83 2.11, O107 2.18, F118 2.04", "O103": "Mo115 1.74, Zn92 2.00", "Mo115": "O103 1.74, F121 1.86, F117 1.87, F120 1.88, F119 1.96, F118 2.07, F116 2.13", "F118": "Zn95 2.04, Mo115 2.07"}, "bader_charges_e": {"Zn95": 1.39, "O103": -0.92, "Mo115": 3.1, "F118": -0.71, "sum over the atoms from the gas": -0.79}, "gap_eV": {"r²SCAN+rVV10": 1.65, "HSE06-D3(BJ)": 2.96}, "dipole_e_Å": -1.21}}, "vibrations": {"method": "r²SCAN+rVV10, harmonic, with imaginary wavenumbers written as negative", "moving_atoms": "H2F6MoO2", "zero_point_energy_less_the_reactants_eV": 0.09, "wavenumbers_per_cm": [3395, 3267, 1599, 910, 901, 755, 696, 682, 633, 605, 499, 468, 433, 422, 394, 367, 358, 335, 321, 316, 298, 240, 218, 207, 169, 142, 135, 115, 88, 72, 58, 53, 25]}, "positions_Å": "O81 1.84 12.97 14.96; O83 1.80 9.72 14.85; O88 -0.99 11.25 14.63; Zn92 0.90 8.05 15.36; Zn95 0.76 11.38 15.63; Zn97 -1.85 9.65 15.26; O103 1.14 8.12 17.34; O107 -0.33 12.95 16.69; Mo115 0.59 9.27 18.51; F116 -0.62 9.91 16.87; F117 2.24 9.64 19.30; F118 1.56 10.72 17.38; F119 -1.16 8.40 18.58; F120 -0.26 10.82 19.18; F121 0.59 8.26 20.06"}, "reactions": [{"sort": "exchange of its F with the face's O–H", "equation": "O–H* + MoF₆ → O–MoF₅* + HF, with that O pulled off the face in the product's settled form", "reacting_bonds": {"where_the_path's_search_began": "at an OH bonded to three Zn, with the proton of a neighbour, an OH bonded to three Zn", "bonds_to_form": ["H109–F117", "Mo115–O106"], "bonds_to_break": ["O103–H109"], "pairs_that_the_search_drew_together": ["H112–O103"], "bonds_free_to_break_or_stay": ["Mo115–F117", "O106–H112"]}, "outcome": "Two saddles were found on the path. At the path's start a proton had already moved. Driven back in DFT, that met no clear barrier. The product has a lower form, which a learned potential found and DFT relaxed, and the way to it wasn't calculated.", "doubts": ["Some of these results are doubtful; see the notes after them."], "values": [{"quantity": "barrier, from the bound molecule to the highest saddle", "eV": {"r²SCAN+rVV10": 1.05, "HSE06-D3(BJ)": 1.03, "optB88-vdW": 0.95, "rev-vdW-DF2": 0.99}, "agreement": "The slab's 4 methods with dispersion span 0.10 eV, or 10% of r²SCAN+rVV10's value."}, {"quantity": "energy of the highest saddle, from the reactants apart", "eV": {"r²SCAN+rVV10": -2.28, "HSE06-D3(BJ)": -2.4, "optB88-vdW": -2.05, "rev-vdW-DF2": -1.83}, "agreement": "The slab's 4 methods with dispersion agree on the sign, and span 0.57 eV, or 25% of r²SCAN+rVV10's value."}, {"quantity": "largest rise to a saddle on the path itself, between the two states that give it in r²SCAN+rVV10", "definition": "The energy of saddle 2 less that of intermediate 2. It's the path's largest rise from a minimum to a later saddle.", "eV": {"r²SCAN+rVV10": 1.25, "HSE06-D3(BJ)": 1.33, "optB88-vdW": 1.24, "rev-vdW-DF2": 1.25}, "agreement": "The slab's 4 methods with dispersion span 0.09 eV, or 7% of r²SCAN+rVV10's value."}, {"quantity": "reaction energy with all the products on the surface, from the reactants apart", "eV": {"r²SCAN+rVV10": -2.62, "HSE06-D3(BJ)": -2.82, "optB88-vdW": -2.43, "rev-vdW-DF2": -2.26}, "agreement": "The slab's 4 methods with dispersion agree on the sign, and span 0.56 eV, or 21% of r²SCAN+rVV10's value."}, {"quantity": "reaction energy with the by-product in the gas, from the reactants apart", "eV": {"r²SCAN+rVV10": -2.01, "HSE06-D3(BJ)": -2.31, "optB88-vdW": -1.86, "rev-vdW-DF2": -1.72}, "agreement": "The slab's 4 methods with dispersion agree on the sign, and span 0.59 eV, or 29% of r²SCAN+rVV10's value."}, {"quantity": "the same, with the product in its settled form", "eV": {"r²SCAN+rVV10": -2.25, "HSE06-D3(BJ)": -2.66, "optB88-vdW": -2.09, "rev-vdW-DF2": -1.95}, "agreement": "The slab's 4 methods with dispersion agree on the sign, and span 0.71 eV, or 32% of r²SCAN+rVV10's value."}, {"quantity": "desorption energy of the by-product, which includes the surface's relaxation afterwards, with no barrier searched for", "eV": {"r²SCAN+rVV10": 0.61, "HSE06-D3(BJ)": 0.51, "optB88-vdW": 0.57, "rev-vdW-DF2": 0.54}, "agreement": "The slab's 4 methods with dispersion agree on the sign, and span 0.10 eV, or 16% of r²SCAN+rVV10's value."}], "notes": ["Where two minima follow each other on the path, the saddle between them wasn't located. They can differ in conformation or in bonding."], "states": [{"state": "the path's start", "is": "a minimum", "energy_eV": -2.79, "lengths_Å": {"H109–F117": 1.78, "Mo115–O106": 1.72, "O103–H109": 0.98, "H112–O103": 0.97, "Mo115–F117": 1.93, "O106–H112": 2.2}, "other_bonds_since_the_reactants": "Zn96–F121, Zn102–F120 and Zn102–F121 formed, and Zn92–O103, Zn92–O106, Zn94–O106, Zn95–O103 and Zn102–O106 parted"}, {"state": "intermediate 1", "is": "a minimum", "energy_eV": -2.92, "lengths_Å": {"H109–F117": 1.62, "Mo115–O106": 1.72, "O103–H109": 0.99, "H112–O103": 0.97, "Mo115–F117": 1.96, "O106–H112": 4.74}, "bonded_neighbours_Å": {"O103": "H112 0.97, H109 0.99, Zn97 2.08", "O106": "Mo115 1.72", "H109": "O103 0.99", "H112": "O103 0.97", "Mo115": "O106 1.72, F119 1.85, F116 1.89, F118 1.90, F117 1.96, F121 2.07, F120 2.16", "F117": "Mo115 1.96"}, "bader_charges_e": {"O103": -1.21, "O106": -0.89, "H109": 0.67, "H112": 0.59, "Mo115": 3.08, "F117": -0.66}, "gap_eV": {"r²SCAN+rVV10": 1.59, "HSE06-D3(BJ)": 2.91}, "dipole_e_Å": -1.11, "other_bonds_since_the_reactants": "Zn99–F120, Zn102–F120 and Zn102–F121 formed, and Zn92–O103, Zn92–O106, Zn95–O103 and Zn102–O106 parted"}, {"state": "saddle 1", "is": "a saddle", "energy_eV": -2.71, "lengths_Å": {"H109–F117": 1.61, "Mo115–O106": 1.73, "O103–H109": 0.99, "H112–O103": 0.97, "Mo115–F117": 2.1, "O106–H112": 4.86}, "angles_deg": {"O103–H109–F117": 165, "Mo115–F117–H109": 114, "F117–Mo115–O106": 80, "H112–O106–Mo115": 44}, "imaginary_wavenumber_per_cm": 80, "bonded_neighbours_Å": {"O103": "H112 0.97, H109 0.99, Zn97 2.10", "O106": "Mo115 1.73, Zn94 2.08", "H109": "O103 0.99", "H112": "O103 0.97", "Mo115": "O106 1.73, F119 1.84, F118 1.89, F116 1.90, F121 1.98, F120 2.08, F117 2.10", "F117": "Mo115 2.10"}, "bader_charges_e": {"O103": -1.21, "O106": -0.92, "H109": 0.66, "H112": 0.6, "Mo115": 3.09, "F117": -0.73}, "gap_eV": {"r²SCAN+rVV10": 1.61, "HSE06-D3(BJ)": 2.85}, "dipole_e_Å": -1.01, "other_bonds_since_the_reactants": "Zn102–F120 and Zn102–F121 formed, and Zn92–O103, Zn92–O106, Zn95–O103 and Zn102–O106 parted"}, {"state": "intermediate 2", "is": "a minimum", "energy_eV": -3.53, "lengths_Å": {"H109–F117": 1.46, "Mo115–O106": 1.71, "O103–H109": 1.02, "H112–O103": 0.97, "Mo115–F117": 4.19, "O106–H112": 2.97}, "bonded_neighbours_Å": {"O103": "H112 0.97, H109 1.02, Zn97 2.03", "O106": "Mo115 1.71, Zn102 2.10", "H109": "O103 1.02", "H112": "O103 0.97", "Mo115": "O106 1.71, F119 1.84, F118 1.84, F116 1.90, F120 1.94, F121 1.94", "F117": "Zn92 1.91"}, "bader_charges_e": {"O103": -1.25, "O106": -0.85, "H109": 0.67, "H112": 0.61, "Mo115": 3.08, "F117": -0.78}, "gap_eV": {"r²SCAN+rVV10": 0.55, "HSE06-D3(BJ)": 1.64}, "dipole_e_Å": -0.83, "other_bonds_since_the_reactants": "Zn92–F117 and Zn93–F120 formed, and Zn92–O103, Zn92–O106, Zn94–O106 and Zn95–O103 parted"}, {"state": "saddle 2", "is": "a saddle", "energy_eV": -2.28, "lengths_Å": {"H109–F117": 0.93, "Mo115–O106": 1.72, "O103–H109": 2.51, "H112–O103": 0.96, "Mo115–F117": 3.98, "O106–H112": 4.79}, "angles_deg": {"O103–H109–F117": 129, "Mo115–F117–H109": 57, "F117–Mo115–O106": 57, "H112–O106–Mo115": 65}, "imaginary_wavenumber_per_cm": 347, "bonded_neighbours_Å": {"O103": "H112 0.96, Zn97 2.06, Zn100 2.20, Zn91 2.26", "O106": "Mo115 1.72, Zn102 2.16", "H109": "F117 0.93", "H112": "O103 0.96", "Mo115": "O106 1.72, F118 1.84, F119 1.87, F116 1.91, F120 1.91, F121 1.94", "F117": "H109 0.93"}, "bader_charges_e": {"O103": -1.25, "O106": -0.86, "H109": 0.74, "H112": 0.56, "Mo115": 3.08, "F117": -0.76}, "gap_eV": {"r²SCAN+rVV10": 0.46, "HSE06-D3(BJ)": 1.5}, "dipole_e_Å": -0.61, "other_bonds_since_the_reactants": "Zn91–O103, Zn96–F121 and Zn100–O103 formed, and Zn92–O103, Zn92–O106, Zn94–O106 and Zn95–O103 parted"}, {"state": "the path's end", "is": "a minimum", "energy_eV": -2.62, "lengths_Å": {"H109–F117": 0.98, "Mo115–O106": 1.72, "O103–H109": 4.31, "H112–O103": 0.96, "Mo115–F117": 3.87, "O106–H112": 4.79}, "bonded_neighbours_Å": {"O103": "H112 0.96, Zn97 2.06, Zn100 2.14, Zn91 2.19", "O106": "Mo115 1.72, Zn102 2.11", "H109": "F117 0.98", "H112": "O103 0.96", "Mo115": "O106 1.72, F118 1.84, F120 1.84, F116 1.89, F121 1.90, F119 1.97", "F117": "H109 0.98, Zn92 2.13"}, "bader_charges_e": {"O103": -1.24, "O106": -0.88, "H109": 0.76, "H112": 0.57, "Mo115": 3.09, "F117": -0.78}, "gap_eV": {"r²SCAN+rVV10": 0.24, "HSE06-D3(BJ)": 1.24}, "dipole_e_Å": -0.62, "other_bonds_since_the_reactants": "Zn91–O103, Zn92–F117 and Zn100–O103 formed, and Zn92–O103, Zn92–O106, Zn94–O106 and Zn95–O103 parted"}, {"state": "the surface after the step", "is": "a minimum", "lengths_Å": {"Mo115–O106": 1.72, "H112–O103": 0.96, "O106–H112": 4.94}, "bonded_neighbours_Å": {"O103": "H112 0.96, Zn100 2.08, Zn97 2.11, Zn91 2.15", "O106": "Mo115 1.72, Zn102 2.13", "H112": "O103 0.96", "Mo115": "O106 1.72, F120 1.84, F118 1.84, F116 1.90, F121 1.93, F119 1.95"}, "bader_charges_e": {"O103": -1.25, "O106": -0.87, "H112": 0.57, "Mo115": 3.09}, "gap_eV": {"r²SCAN+rVV10": 0.27, "HSE06-D3(BJ)": 1.32}, "band_edges_from_the_vacuum_eV": {"r²SCAN+rVV10": {"highest_filled": -5.69, "lowest_empty": -5.42}, "HSE06-D3(BJ)": {"highest_filled": -6.5, "lowest_empty": -5.17}}, "dipole_e_Å": -0.54, "other_bonds_since_the_reactants": "Zn91–O103, Zn92–F119, Zn97–F121 and Zn100–O103 formed, and Zn92–O103, Zn92–O106, Zn94–O106 and Zn95–O103 parted"}, {"state": "the leaving gas", "is": "a molecule of HF", "lengths_Å": {"H109–F117": 0.92}, "bonded_neighbours_Å": {"H109": "F117 0.92", "F117": "H109 0.92"}, "bader_charges_e": {"H109": 0.72, "F117": -0.72}, "homo_lumo_gap_eV": {"r²SCAN+rVV10": 9.74, "HSE06-D3(BJ)": 10.74}}, {"state": "the settled product", "bonded_neighbours_Å": {"O103": "H112 0.96, Zn97 2.09, Zn100 2.11, Zn91 2.14", "O106": "Mo115 1.67", "H112": "O103 0.96", "Mo115": "O106 1.67, F120 1.84, F118 1.85, F121 1.89, F119 1.93, F116 2.06"}, "bader_charges_e": {"O103": -1.24, "O106": -0.71, "H112": 0.57, "Mo115": 3.06}, "gap_eV": {"r²SCAN+rVV10": 0.32, "HSE06-D3(BJ)": 1.44}, "dipole_e_Å": -0.44}], "vibrations_at_its_top": {"method": "r²SCAN+rVV10, harmonic, with imaginary wavenumbers written as negative", "moving_atoms": "H2F6MoO2", "zero_point_energy_less_the_reactants_eV": -0.05, "wavenumbers_per_cm": [3881, 3808, 930, 699, 653, 623, 614, 544, 530, 497, 415, 356, 354, 351, 304, 294, 270, 254, 238, 221, 181, 157, 133, 118, 102, 97, 83, 77, 60, 58, 37, 23, -348]}, "positions_Å": {"saddle 2": "Zn91 -4.73 11.17 15.68; Zn96 -4.96 7.99 15.61; Zn97 -2.10 9.71 15.34; Zn100 -1.88 12.67 15.56; Zn102 -2.00 6.46 15.18; O103 -2.76 11.06 16.77; O106 -1.33 6.45 17.23; H109 -0.86 9.73 17.74; H112 -2.91 10.95 17.71; Mo115 -2.56 6.68 18.41; F116 -4.27 6.90 19.22; F117 -0.02 9.56 17.37; F118 -1.91 5.62 19.78; F119 -1.84 8.15 19.31; F120 -3.45 5.17 17.65; F121 -3.31 7.99 17.21", "the surface after the step": "Zn91 -4.73 11.21 15.71; Zn92 0.84 8.08 15.27; Zn97 -2.10 9.73 15.41; Zn100 -1.89 12.67 15.53; Zn102 -2.00 6.46 15.22; O103 -2.83 11.23 16.71; O106 -1.42 6.28 17.26; H112 -2.67 11.04 17.64; Mo115 -1.18 7.54 18.40; F116 -0.99 9.26 19.17; F118 0.06 6.75 19.52; F119 0.32 8.18 17.34; F120 -2.51 7.11 19.60; F121 -2.46 8.53 17.35"}, "notes_on_the_results": {"doubts": ["At saddle 2 none of the step's own bonds is clearly forming or breaking: each is either well beyond a bond's length or little changed by the unstable mode, in which H109 moves most. So it's either a very loose saddle or that of another motion on the way, such as a group's turning. Values that rest on it are this path's, and a better path may lie lower."]}}, {"sort": "scission of its Mo–F bond", "equation": "MoF₆ → MoF₅* + F*", "reacting_bonds": {"where_the_path's_search_began": "with the molecule's Mo brought to an OH bonded to three Zn, and its F to a Zn atom bonded to four O", "bonds_to_form": ["Mo115–O103", "F118–Zn101"], "bonds_to_break": ["Mo115–F118"]}, "outcome": "One saddle was found on the path. At the path's start a proton had already moved. Driven back in DFT, that met no clear barrier.", "doubts": ["Some of these results are doubtful; see the notes after them."], "values": [{"quantity": "barrier, from the bound molecule to the highest saddle", "eV": {"r²SCAN+rVV10": 0.22, "HSE06-D3(BJ)": 0.16, "optB88-vdW": 0.19, "rev-vdW-DF2": 0.2}, "agreement": "The slab's 4 methods with dispersion span 0.06 eV, or 27% of r²SCAN+rVV10's value."}, {"quantity": "energy of the highest saddle, from the reactants apart", "eV": {"r²SCAN+rVV10": -3.1, "HSE06-D3(BJ)": -3.28, "optB88-vdW": -2.81, "rev-vdW-DF2": -2.62}, "agreement": "The slab's 4 methods with dispersion agree on the sign, and span 0.66 eV, or 21% of r²SCAN+rVV10's value."}, {"quantity": "reaction energy with all the products on the surface, from the reactants apart", "eV": {"r²SCAN+rVV10": -3.52, "HSE06-D3(BJ)": -3.72, "optB88-vdW": -3.21, "rev-vdW-DF2": -3.03}, "agreement": "The slab's 4 methods with dispersion agree on the sign, and span 0.69 eV, or 20% of r²SCAN+rVV10's value."}], "notes": ["HSE06-D3(BJ)'s values are less sure, since the program warned of the saddle (dispersion reference change)."], "states": [{"state": "the saddle", "is": "a saddle", "energy_eV": -3.1, "lengths_Å": {"Mo115–O103": 1.72, "F118–Zn101": 2.08, "Mo115–F118": 2.85}, "angles_deg": {"F118–Mo115–O103": 78, "Mo115–F118–Zn101": 107}, "imaginary_wavenumber_per_cm": 83, "bonded_neighbours_Å": {"Zn101": "O87 2.00, O89 2.02, O83 2.02, O108 2.20, F118 2.08", "O103": "Mo115 1.72, Zn92 2.10", "Mo115": "O103 1.72, F121 1.85, F117 1.85, F120 1.88, F119 1.92, F116 2.00", "F118": "Zn101 2.08, Zn95 2.08"}, "bader_charges_e": {"Zn101": 1.37, "O103": -0.9, "Mo115": 3.08, "F118": -0.78, "sum over the atoms from the gas": -0.83}, "gap_eV": {"r²SCAN+rVV10": 1.43, "HSE06-D3(BJ)": 2.55}, "dipole_e_Å": -0.91, "other_bonds_since_the_reactants": "Zn95–F116, Zn95–F118 and O106–H109 formed, and Zn91–O105, Zn92–O106, Zn94–O106, Zn95–O103, Zn97–O103 and O103–H109 parted"}, {"state": "the path's end", "is": "a minimum", "energy_eV": -3.52, "lengths_Å": {"Mo115–O103": 1.73, "F118–Zn101": 2.11, "Mo115–F118": 4.37}, "bonded_neighbours_Å": {"Zn101": "O87 1.99, O89 2.01, O83 2.03, O108 2.17, F118 2.11", "O103": "Mo115 1.73, Zn92 2.09", "Mo115": "O103 1.73, F121 1.83, F117 1.87, F119 1.88, F120 1.89, F116 1.96", "F118": "Zn101 2.11, Zn99 2.13, Zn95 2.16"}, "bader_charges_e": {"Zn101": 1.36, "O103": -0.88, "Mo115": 3.1, "F118": -0.79, "sum over the atoms from the gas": -0.82}, "gap_eV": {"r²SCAN+rVV10": 0.4, "HSE06-D3(BJ)": 1.5}, "dipole_e_Å": -0.71, "other_bonds_since_the_reactants": "Zn95–F118, Zn97–F116, Zn99–F118 and O106–H109 formed, and Zn91–O105, Zn92–O106, Zn94–O106, Zn95–O103, Zn97–O103 and O103–H109 parted"}], "notes_on_the_results": {"doubts": ["By the path's start, O103–H109 parted too. The energies include that."]}}], "rates": {"about": "Rates are by transition-state theory, from each named method's energies on r²SCAN+rVV10's structures, with a value for each temperature. The spread is the range of the methods' logarithms. rev-vdW-DF2 and optB88-vdW are close kin, so their agreement shows little. Gases are ideal, with their translation, rigid rotation, symmetry number and spin. Calculated vibrations are r²SCAN+rVV10's harmonic ones, of the whole molecule and of the surface's light atoms that it engages. A small imaginary one counts as real, and any under 50 cm⁻¹ is raised to that. Every site is taken to cover 0.2 nm², to match the calculated one, to ignore its neighbours and to trap each molecule that strikes it while it's empty. Desorption follows from that by detailed balance. “At once” marks a constant over kT/h, about 10¹³ s⁻¹, where this theory fails and no spread is given. A reaction's rate is how fast an unreacted site is converted for good, if that were its only reaction. A product can fall back until its by-product leaves, or until a further step uses it up, which is assumed to take a second. Only the time that a site spends unreacted is counted, so a rate can exceed that step's. The rate includes the wait for a molecule, so it can't exceed the collisions, and methods that all reach that limit may still differ on the barrier. Tunnelling, other conformers and a weakly bound molecule's free gliding are left out, so the spread isn't the whole error. These are single steps on an ideal face, and not rates of growth.", "celsius": [150, 250, 350, 450], "gas_pressure_Pa": 10, "log10_collisions_with_a_site_per_second": [4.2, 4.2, 4.2, 4.1], "the_whole_molecule": {"vibrations": "calculated", "entropy_of_adsorption_J_per_mol_K_at_250_C_and_1_bar": -180, "desorption": {"log10_prefactor_per_second_at_250_C": 17.4, "arrhenius_activation_energy_eV_at_250_C": {"r²SCAN+rVV10": 3.2, "rev-vdW-DF2": 2.7, "optB88-vdW": 2.87, "HSE06-D3(BJ)": 3.31, "ωB97M-V": 3.25}, "log10_rate_constant_per_second": {"r²SCAN+rVV10": [-20.7, -13.4, -8.5, -4.9], "rev-vdW-DF2": [-14.7, -8.6, -4.4, -1.4], "optB88-vdW": [-16.9, -10.3, -5.9, -2.7], "HSE06-D3(BJ)": [-22.1, -14.5, -9.4, -5.7], "ωB97M-V": [-21.4, -13.9, -8.9, -5.3], "spread": [7.4, 5.9, 5.0, 4.3]}}, "log10_share_of_sites_taken_if_it_did_not_react": {"r²SCAN+rVV10": [0.0, 0.0, 0.0, 0.0], "rev-vdW-DF2": [0.0, 0.0, 0.0, 0.0], "optB88-vdW": [0.0, 0.0, 0.0, 0.0], "HSE06-D3(BJ)": [0.0, 0.0, 0.0, 0.0], "ωB97M-V": [0.0, 0.0, 0.0, 0.0], "spread": [0.0, 0.0, 0.0, 0.0]}}, "reactions": [{"equation": "O–H* + MoF₆ → O–MoF₅* + HF, with that O pulled off the face in the product's settled form", "vibrations": "calculated", "over_its_transition_state_from_the_bound_molecule": {"log10_prefactor_per_second_at_250_C": 15.7, "arrhenius_activation_energy_eV_at_250_C": {"r²SCAN+rVV10": 1.02, "rev-vdW-DF2": 0.96, "optB88-vdW": 0.92, "HSE06-D3(BJ)": 1.0}, "log10_rate_constant_per_second": {"r²SCAN+rVV10": [3.6, 5.9, 7.5, 8.7], "rev-vdW-DF2": [4.3, 6.5, 8.0, 9.1], "optB88-vdW": [4.8, 6.9, 8.3, 9.3], "HSE06-D3(BJ)": [3.8, 6.1, 7.6, 8.8], "spread": [1.2, 1.0, 0.8, 0.6]}}, "log10_reverse_rate_constant_per_second": {"r²SCAN+rVV10": [9.7, 10.5, 11.1, 11.5], "rev-vdW-DF2": [8.8, 9.8, 10.4, 10.9], "optB88-vdW": [9.3, 10.2, 10.8, 11.2], "HSE06-D3(BJ)": [8.8, 9.8, 10.5, 11.0], "spread": [0.9, 0.7, 0.7, 0.6]}, "desorption_of_its_by_product": {"log10_prefactor_per_second_at_250_C": 15.3, "arrhenius_activation_energy_eV_at_250_C": {"r²SCAN+rVV10": 0.55, "rev-vdW-DF2": 0.47, "optB88-vdW": 0.51, "HSE06-D3(BJ)": 0.45}, "log10_rate_constant_per_second": {"r²SCAN+rVV10": [8.7, 10.0, 10.8, 11.4], "rev-vdW-DF2": [9.6, 10.7, 11.4, 11.9], "optB88-vdW": [9.2, 10.4, 11.2, 11.7], "HSE06-D3(BJ)": [9.9, 11.0, 11.6, 12.1], "spread": [1.2, 1.0, 0.8, 0.7]}}, "log10_chance_that_a_colliding_molecule_reacts_before_it_leaves": {"r²SCAN+rVV10": [0.0, 0.0, 0.0, 0.0], "rev-vdW-DF2": [0.0, 0.0, 0.0, 0.0], "optB88-vdW": [0.0, 0.0, 0.0, 0.0], "HSE06-D3(BJ)": [0.0, 0.0, 0.0, 0.0], "spread": [0.0, 0.0, 0.0, 0.0]}, "log10_rate_per_site_per_second_if_it_were_the_only_reaction": {"rev-vdW-DF2": [3.9], "optB88-vdW": [4.0], "HSE06-D3(BJ)": [3.7]}}, {"equation": "MoF₆ → MoF₅* + F*", "note": "By r²SCAN+rVV10 at 150 °C its product mostly falls back, so its rate rests on the assumed further step, and would be higher if that is quicker.", "vibrations": "calculated", "over_its_transition_state_from_the_bound_molecule": {"log10_prefactor_per_second_at_250_C": 13.1, "arrhenius_activation_energy_eV_at_250_C": {"r²SCAN+rVV10": 0.22, "rev-vdW-DF2": 0.19, "optB88-vdW": 0.18, "HSE06-D3(BJ)": 0.16}, "log10_rate_constant_per_second": {"r²SCAN+rVV10": [10.5, 11.0, 11.3, 11.6], "rev-vdW-DF2": [10.8, 11.2, 11.5, 11.7], "optB88-vdW": [10.9, 11.3, 11.6, 11.8], "HSE06-D3(BJ)": [11.2, 11.6, 11.8, 12.0], "spread": [0.7, 0.6, 0.5, 0.4]}}, "log10_reverse_rate_constant_per_second": {"r²SCAN+rVV10": [7.2, 8.1, 8.8, 9.3], "rev-vdW-DF2": [7.3, 8.3, 8.9, 9.4], "optB88-vdW": [7.4, 8.3, 8.9, 9.4], "HSE06-D3(BJ)": [6.9, 7.9, 8.6, 9.1], "spread": [0.5, 0.4, 0.3, 0.3]}, "log10_rate_per_site_per_second_if_it_were_the_only_reaction": {"r²SCAN+rVV10": [3.3, 2.8, 2.5, 2.3], "rev-vdW-DF2": [3.4, 2.9, 2.4], "optB88-vdW": [3.5, 3.0, 2.7, 2.4], "HSE06-D3(BJ)": [4.0, 3.6, 3.2, 2.9]}}]}, "notes_on_the_results": {"doubts": ["The face has rearranged under the bound molecule, in that 5 of its Zn–O and 1 of its O–H bonds parted. The binding includes that, and no barrier to it was searched for."]}, "run_times": ["placing of the adsorbate's starts, by geometry alone: 2 s on 4 vCPUs (Intel Xeon).", "relaxations with a learned potential, and not DFT, 2 runs (121 atoms): 3 to 51 s each on one shared H100.", "anneals by molecular dynamics, and relaxations with a learned potential, and not DFT, 3 runs (119 to 121 atoms): 38 to 66 s each on one shared H100.", "search for poses with the learned potential PET-MAD-S 1.6.0 and D3 (121 atoms): 1,699 s on 16 vCPUs (AMD EPYC).", "r²SCAN+rVV10 relaxation, with the learned potential PET-MAD choosing the steps, 13 runs (114 to 121 atoms): 54 to 486 s each on 16 vCPUs (AMD EPYC, Intel Xeon).", "r²SCAN+rVV10 single point, with a search for lower electronic states, 16 runs (114 to 121 atoms): 52 to 325 s each on 16 vCPUs (AMD EPYC, Intel Xeon).", "r²SCAN+rVV10 relaxation of a molecule in the DFT code, with the learned potential PET-MAD choosing the steps, 2 runs (2 to 7 atoms): 22 to 32 s each on 8 vCPUs (AMD EPYC).", "r²SCAN+rVV10 single point of a molecule in the DFT code, with a search for lower electronic states, 2 runs (2 to 7 atoms): 19 to 32 s each on 8 vCPUs (AMD EPYC).", "search for the step's paths with the learned potential PET-MAD and D3(BJ), 2 runs (121 atoms): 8,446 to 8,915 s each on 16 vCPUs (AMD EPYC).", "first guesses at the step's saddles with the learned potential PET-MAD and D3(BJ), 2 runs (121 atoms): 341 to 609 s each on 16 vCPUs (AMD EPYC, Intel Xeon).", "searches for saddles and their ends with a learned potential, and not DFT, 6 runs (121 atoms): 34 to 726 s each on one shared H100.", "turning groups about their bonds, with no energies, 2 runs: 2 s each on 4 vCPUs (Intel Xeon).", "checks of the proposed structures with the learned potential PET-MAD and D3(BJ), 2 runs (121 atoms): 460 to 1,600 s each on 8 vCPUs (AMD EPYC).", "r²SCAN+rVV10 search for saddles and their ends in the DFT code, with the learned potential PET-MAD choosing the steps, 2 runs (121 atoms): 1,928 to 21,068 s each on 32 vCPUs (AMD EPYC, Intel Xeon).", "rev-vdW-DF2 single point of a molecule in the DFT code, with a search for lower electronic states, 2 runs (2 to 7 atoms): 16 to 45 s each on 8 vCPUs (AMD EPYC, Intel Xeon).", "optB88-vdW single point of a molecule in the DFT code, with a search for lower electronic states, 2 runs (2 to 7 atoms): 19 to 46 s each on 8 vCPUs (AMD EPYC, Intel Xeon).", "HSE06-D3(BJ) single point of a molecule in the DFT code, with a search for lower electronic states (7 atoms): 9 s on one H200.", "rev-vdW-DF2 single point, with a search for lower electronic states, 3 runs (114 to 121 atoms): 39 to 107 s each on 16 vCPUs (AMD EPYC, Intel Xeon).", "optB88-vdW single point, with a search for lower electronic states, 3 runs (114 to 121 atoms): 86 to 168 s each on 16 vCPUs (AMD EPYC, Intel Xeon).", "HSE06-D3(BJ) single point, with a search for lower electronic states, 3 runs (114 to 121 atoms): 284 to 949 s each on 16 vCPUs (Intel Xeon).", "rev-vdW-DF2 single points on 3 structures in the DFT code, with a search for lower electronic states (121 atoms): 141 s on 16 vCPUs (AMD EPYC).", "optB88-vdW single points on 3 structures in the DFT code, with a search for lower electronic states (121 atoms): 180 s on 16 vCPUs (AMD EPYC).", "HSE06-D3(BJ) single points on 3 structures in the DFT code, with a search for lower electronic states (121 atoms): 2,266 s on 16 vCPUs (Intel Xeon).", "HSE06-D3(BJ) single point of a molecule in the DFT code, with a search for lower electronic states (2 atoms): 54 s on 8 vCPUs (Intel Xeon).", "rev-vdW-DF2 single points on 6 structures in the DFT code, with a search for lower electronic states (121 atoms): 444 s on 16 vCPUs (AMD EPYC).", "optB88-vdW single points on 6 structures in the DFT code, with a search for lower electronic states (121 atoms): 1,214 s on 16 vCPUs (Intel Xeon).", "HSE06-D3(BJ) single points on 6 structures in the DFT code, with a search for lower electronic states (121 atoms): 1,308 s on 16 vCPUs (AMD EPYC).", "r²SCAN+rVV10 force constants by finite differences in the DFT code, 7 runs (114 to 121 atoms): 305 to 4,319 s each on 16 vCPUs (AMD EPYC, Intel Xeon).", "r²SCAN+rVV10 force constants by finite differences in the DFT code, 2 runs (2 to 7 atoms): 44 to 161 s each on 8 vCPUs (AMD EPYC).", "ωB97M-V single point, with a search for lower electronic states, 2 runs (114 to 121 atoms): 947 to 2,127 s each on 16 vCPUs (Intel Xeon).", "ωB97M-V single point of a molecule in the DFT code, with a search for lower electronic states (7 atoms): 13 s on one H200.", "r²SCAN+rVV10 search for saddles and their ends in the DFT code, with the learned potential PET-MAD choosing the steps, 3 runs (121 atoms): 1,076 to 4,590 s each on 16 vCPUs (AMD EPYC, Intel Xeon)."]}